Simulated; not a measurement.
{"material": "amorphous SiO₂/largely crystalline HfO₂ with an oxide layer of 75% La and 25% Sm", "family": "dipole layers between amorphous silica and largely crystalline hafnia", "design": {"dopant": "La", "codopant": "Sm", "share": 25}, "added_cations_1e14_per_cm2": {"La": 5.44, "Sm": 1.81}, "method": "Learned potentials made this structure. NEP89 quenched the two films, and PET-MAD relaxed them, and then, with every mass set to 25 u, melted the middle of the stack at 5000 K, held it at 3200 K for 4.5 ps, cooled it to 1400 K in 9 ps and then to 100 K, and relaxed it. r²SCAN in our DFT code at 500 eV (PAW, Γ point, dipole correction) then relaxed it for up to 12 steps, towards 0.12 eV/Å. Atoms tagged 0 stayed where the potentials put them, and those tagged 2 moved as one body. The undoped stacks' and crystalline oxides' values were calculated beforehand in our DFT code, with the same PAW files. A threshold shift is the vacuum step of a blank, which is the same stack with a layer of HfO₂, less this stack's. The learned potential is poor for open 4f shells, so it melted Y in place of Sm, and only the DFT relaxation tells the two apart. There Sm is trivalent, with its 4f electrons held in the core, so their levels are left out of the gap.", "check_against_measurements": "This method missed its check: for six elements, differences between mean shifts were 0.32 V off, where 0.25 was allowed and predicting no change gives 0.44. That supports a large change's direction, and not its size. The other quantities are unchecked. No measured shift was compared for Sm.", "limits": "There is no silicon channel, gate metal or fixed charge, and the layer was put at the interface by hand. The potentials have no explicit long-range electrostatics. PET-MAD's energies favour large dipoles more than r²SCAN's do, so it probably exaggerates differences between layers. The slab's free faces can set its gap. The melt's height is fixed by an assumed volume for each oxide, which the added thickness mostly repeats.", "note": "This is one small glass. Its step scatters from glass to glass by 0.6 to 1.2 V, depending on the layer, so only the mean of many is a prediction. A state's shares are as our DFT code divides it among the atoms, and another division would give other shares.", "caution": "Some of these results are doubtful; see the notes after them.", "zero_of_the_shifts": "The blank only adds HfO₂ to HfO₂, which should shift nothing, yet its vacuum step lies 0.26 ± 0.05 V from that of the stack with no layer, for an unknown cause. So the zero of these shifts is unsure by about that much, and those from the blank were mostly more negative than the measured ones.", "threshold_shift_of_all_cells_V": {"mean": -0.629, "standard_error": 0.072, "cells": 127, "mean_from_the_stack_with_no_layer": -0.373}, "r2SCAN": {"vacuum_step_hafnia_less_silica_eV": -0.889, "slab_gap_eV": 4.308, "highest_filled_state_shares": {"O": 0.94, "Si": 0.0, "Hf": 0.04, "La": 0.01, "Sm": 0.0}, "lowest_empty_state_shares": {"O": 0.39, "Si": 0.0, "Hf": 0.59, "La": 0.01, "Sm": 0.0}, "threshold_shift_V": -0.45, "largest_force_left_eV_per_angstrom": 0.109, "dopants": {"La": {"effective_coordination_number": 5.63, "oxygen_bond_angstrom": 2.453, "share_of_its_oxygens_on_Si": 0.4, "share_of_its_oxygens_on_Hf": 0.7}, "Sm": {"effective_coordination_number": 5.06, "oxygen_bond_angstrom": 2.318, "share_of_its_oxygens_on_Si": 0.91, "share_of_its_oxygens_on_Hf": 0.18}}, "Si_O_Si_bridges": 40, "oxygens_on_one_Si": 16, "O_O_bonds": 0}, "structure_from_the_learned_potentials": {"cell_angstrom": [10.5, 10.5, 30.0], "elements": "O Si O O O O Si O O O Si O O O Si O O Si O Si O Si O O O Si O Si Si O Si Si O O O O Si O O O O O Si O O O O O Si Si Si Si O O O O O O O O Si O O Si Si Si O O Si O Si O Hf O O O Hf Hf Hf O O O Hf Hf O O O Hf Hf O O Hf O O O O Hf O O Hf Hf Hf O O O O O O Hf O Hf O O O O O Hf O Hf Hf O Hf O Hf O O O O O O Hf O Hf O O O O O Hf Hf O O O O La O La La La O Sm O O O La O Sm O O O O La O O", "tags": "10101111011001011011101010001011110111000010000100101010010000010110110022222221112212211212111112211222112221112121212121212121221122121211121111111111111111111111", "positions_angstrom": [[9.083, 2.422, 16.308], [9.276, 6.598, 9.05], [1.246, 10.098, 10.396], [2.996, 5.014, 5.333], [9.721, 4.045, 10.935], [3.51, 0.672, 11.354], [1.776, 6.127, 12.236], [0.485, 2.766, 14.314], [1.563, 6.036, 7.064], [8.946, 6.69, 10.603], [1.587, 3.293, 13.278], [9.256, 2.443, 7.618], [2.486, 1.594, 9.058], [6.17, 0.254, 11.153], [8.118, 1.306, 7.507], [8.067, 2.095, 11.49], [5.87, 6.944, 12.678], [5.619, 5.34, 8.604], [3.0, 2.714, 13.785], [2.635, 0.282, 10.032], [9.959, 10.499, 14.164], [3.418, 9.474, 7.587], [10.125, 10.255, 17.104], [8.483, 7.932, 8.532], [1.792, 1.506, 16.486], [4.455, 5.193, 6.036], [5.246, 6.572, 5.674], [1.819, 4.564, 6.401], [3.079, 0.69, 17.023], [4.248, 5.209, 7.694], [4.6, 2.839, 13.756], [0.781, 3.918, 10.525], [0.638, 7.241, 12.349], [3.222, 6.867, 12.443], [0.328, 7.123, 8.997], [8.975, 8.021, 14.55], [4.852, 0.228, 12.106], [1.626, 5.301, 10.797], [0.644, 3.569, 8.905], [4.739, 2.2, 7.75], [10.146, 8.079, 6.623], [4.772, 8.794, 7.012], [8.718, 9.51, 13.862], [6.522, 4.073, 8.085], [7.016, 1.912, 6.473], [3.622, 9.763, 9.19], [6.17, 6.789, 8.132], [8.77, 4.232, 13.391], [5.922, 2.996, 6.994], [5.887, 7.631, 6.759], [6.892, 1.544, 10.468], [8.675, 8.676, 7.106], [4.374, 7.712, 14.77], [8.685, 10.321, 7.155], [1.384, 2.902, 11.672], [0.257, 4.085, 6.298], [2.465, 3.141, 6.922], [8.649, 9.119, 12.278], [2.119, 8.528, 7.44], [7.323, 1.287, 8.921], [10.026, 3.853, 7.751], [3.101, 0.407, 6.854], [5.366, 3.873, 5.734], [5.712, 4.116, 11.181], [0.922, 7.451, 7.503], [8.524, 3.622, 11.924], [4.919, 3.902, 12.552], [9.201, 5.213, 8.151], [4.5, 7.589, 13.154], [5.186, 5.242, 10.15], [3.167, 1.871, 7.602], [7.318, 8.254, 6.269], [9.714, 2.324, 23.137], [8.36, 9.328, 24.598], [3.109, 5.824, 24.607], [8.359, 5.824, 24.599], [9.727, 5.823, 23.13], [7.058, 4.072, 24.236], [9.727, 9.325, 23.129], [9.451, 5.935, 20.971], [6.954, 2.775, 20.604], [4.4, 9.298, 21.019], [1.812, 7.574, 24.237], [7.064, 7.575, 24.229], [4.288, 2.471, 21.078], [8.301, 0.588, 22.647], [5.91, 2.326, 24.665], [6.981, 5.618, 17.939], [8.395, 7.779, 20.506], [3.051, 4.067, 22.656], [4.434, 1.609, 16.83], [1.805, 0.576, 24.244], [2.748, 4.782, 16.296], [1.91, 9.406, 20.474], [1.828, 1.889, 20.537], [6.96, 5.328, 20.114], [5.706, 9.116, 19.048], [0.657, 2.324, 24.667], [5.58, 4.072, 22.852], [4.285, 3.83, 16.916], [2.316, 3.783, 20.537], [4.475, 5.825, 23.135], [0.331, 4.072, 22.854], [5.919, 5.83, 24.657], [1.934, 6.398, 19.522], [6.98, 9.247, 20.644], [3.064, 7.576, 22.653], [5.579, 0.578, 22.853], [4.463, 2.326, 23.144], [9.387, 2.153, 20.998], [3.492, 0.605, 20.463], [4.226, 5.598, 21.004], [5.92, 9.323, 24.659], [5.254, 3.354, 15.114], [5.59, 7.576, 22.841], [8.32, 0.686, 18.969], [7.058, 0.577, 24.236], [3.594, 3.811, 18.978], [4.474, 9.326, 23.137], [0.115, 5.951, 18.876], [3.101, 2.327, 24.625], [2.994, 7.767, 20.505], [8.302, 4.065, 22.648], [8.702, 4.02, 20.448], [0.668, 5.828, 24.661], [5.556, 0.624, 19.545], [3.108, 9.327, 24.609], [6.296, 9.69, 17.173], [0.331, 0.579, 22.854], [3.05, 0.588, 22.658], [5.377, 4.042, 20.168], [8.012, 6.036, 16.314], [1.806, 4.072, 24.243], [8.351, 2.326, 24.616], [6.127, 3.649, 18.164], [0.342, 7.575, 22.844], [9.706, 7.75, 18.958], [8.314, 7.577, 22.643], [7.475, 0.813, 20.709], [10.49, 1.152, 15.694], [9.515, 9.371, 21.042], [0.667, 9.322, 24.66], [5.086, 5.739, 17.197], [7.119, 7.565, 18.699], [8.052, 6.65, 12.787], [4.643, 9.275, 12.83], [8.692, 8.423, 16.832], [0.236, 0.287, 19.513], [9.817, 4.586, 15.629], [8.879, 4.666, 18.478], [5.21, 9.78, 15.181], [3.312, 9.781, 16.254], [7.365, 10.021, 14.623], [5.737, 2.682, 10.442], [3.044, 6.95, 16.772], [0.488, 4.152, 19.885], [10.331, 8.633, 10.995], [1.549, 4.951, 13.371], [5.081, 1.253, 13.407], [2.842, 0.401, 18.597], [0.462, 6.227, 16.96], [7.016, 1.584, 17.322], [7.245, 4.559, 11.451], [4.076, 7.99, 18.79]]}, "structure_after_r2SCAN": {"cell_angstrom": [10.5, 10.5, 30.0], "elements": "O Si O O O O Si O O O Si O O O Si O O Si O Si O Si O O O Si O Si Si O Si Si O O O O Si O O O O O Si O O O O O Si Si Si Si O O O O O O O O Si O O Si Si Si O O Si O Si O Hf O O O Hf Hf Hf O O O Hf Hf O O O Hf Hf O O Hf O O O O Hf O O Hf Hf Hf O O O O O O Hf O Hf O O O O O Hf O Hf Hf O Hf O Hf O O O O O O Hf O Hf O O O O O Hf Hf O O O O La O La La La O Sm O O O La O Sm O O O O La O O", "tags": "10101111011001011011101010001011110111000010000100101010010000010110110022222221112212211212111112211222112221112121212121212121221122121211121111111111111111111111", "positions_angstrom": [[9.194, 1.908, 16.141], [9.276, 6.598, 9.05], [1.159, 10.088, 10.293], [2.996, 5.014, 5.333], [9.7, 3.736, 10.943], [3.404, 0.534, 11.361], [1.704, 5.946, 12.25], [0.541, 2.411, 14.122], [1.563, 6.036, 7.064], [8.962, 6.601, 10.608], [1.669, 3.048, 13.179], [9.256, 2.443, 7.618], [2.486, 1.594, 9.058], [6.055, 0.05, 10.92], [8.118, 1.306, 7.507], [7.938, 1.867, 11.525], [5.854, 6.693, 12.371], [5.619, 5.34, 8.604], [3.074, 2.438, 13.672], [2.568, 0.252, 9.993], [10.06, 10.116, 13.797], [3.418, 9.474, 7.587], [10.284, 9.752, 16.766], [8.483, 7.932, 8.532], [1.822, 1.162, 16.328], [4.455, 5.193, 6.036], [5.246, 6.572, 5.674], [1.819, 4.564, 6.401], [3.044, 0.203, 16.772], [4.248, 5.209, 7.694], [4.675, 2.559, 13.611], [0.753, 3.789, 10.517], [0.579, 7.051, 12.513], [3.165, 6.666, 12.302], [0.328, 7.123, 8.997], [8.703, 7.894, 14.473], [4.794, -0.004, 11.932], [1.478, 5.221, 10.795], [0.644, 3.569, 8.905], [4.739, 2.2, 7.75], [10.146, 8.079, 6.623], [4.772, 8.794, 7.012], [8.594, 9.396, 13.784], [6.522, 4.073, 8.085], [7.016, 1.912, 6.473], [3.622, 9.763, 9.19], [6.17, 6.789, 8.132], [8.708, 3.974, 13.367], [5.922, 2.996, 6.994], [5.887, 7.631, 6.759], [6.794, 1.408, 10.431], [8.675, 8.676, 7.106], [4.473, 7.376, 14.53], [8.685, 10.321, 7.155], [1.49, 2.761, 11.557], [0.257, 4.085, 6.298], [2.465, 3.141, 6.922], [8.319, 8.968, 12.239], [2.119, 8.528, 7.44], [7.323, 1.287, 8.921], [10.026, 3.853, 7.751], [3.101, 0.407, 6.854], [5.366, 3.873, 5.734], [5.695, 3.996, 11.131], [0.922, 7.451, 7.503], [8.47, 3.376, 11.901], [4.941, 3.754, 12.524], [9.201, 5.213, 8.151], [4.514, 7.335, 12.91], [5.165, 5.15, 10.132], [3.167, 1.871, 7.602], [7.318, 8.254, 6.269], [9.754, 1.683, 22.832], [8.4, 8.687, 24.293], [3.149, 5.183, 24.303], [8.399, 5.183, 24.294], [9.767, 5.182, 22.826], [7.098, 3.43, 23.932], [9.767, 8.684, 22.824], [9.491, 5.297, 20.683], [7.056, 2.111, 20.186], [4.39, 8.659, 20.716], [1.852, 6.933, 23.933], [7.104, 6.934, 23.924], [4.392, 1.849, 20.786], [8.341, -0.053, 22.343], [5.95, 1.685, 24.361], [7.014, 5.08, 17.653], [8.392, 7.159, 20.245], [3.091, 3.426, 22.352], [4.459, 1.015, 16.489], [1.845, -0.065, 23.94], [2.846, 4.287, 15.955], [1.877, 8.79, 20.179], [1.917, 1.354, 20.27], [7.039, 4.696, 19.812], [5.652, 8.484, 18.819], [0.697, 1.683, 24.362], [5.62, 3.431, 22.548], [4.31, 3.318, 16.686], [2.342, 3.304, 20.242], [4.515, 5.184, 22.83], [0.371, 3.431, 22.55], [5.959, 5.188, 24.352], [1.9, 5.562, 19.66], [6.961, 8.608, 20.408], [3.103, 6.935, 22.348], [5.619, -0.063, 22.548], [4.503, 1.685, 22.839], [9.433, 1.47, 20.671], [3.544, 0.052, 20.188], [4.322, 4.92, 20.718], [5.96, 8.682, 24.354], [5.418, 2.923, 14.97], [5.63, 6.935, 22.536], [8.346, -0.104, 18.617], [7.098, -0.064, 23.931], [3.637, 3.209, 18.691], [4.514, 8.685, 22.832], [0.156, 5.343, 18.689], [3.141, 1.686, 24.321], [2.944, 7.183, 20.238], [8.342, 3.424, 22.344], [8.77, 3.374, 20.124], [0.708, 5.187, 24.357], [5.582, -0.01, 19.305], [3.148, 8.686, 24.304], [6.255, 9.084, 16.959], [0.371, -0.062, 22.549], [3.09, -0.053, 22.353], [5.452, 3.401, 19.871], [8.063, 5.632, 16.072], [1.846, 3.43, 23.939], [8.391, 1.685, 24.312], [6.186, 3.096, 17.841], [0.382, 6.934, 22.54], [9.721, 7.131, 18.723], [8.354, 6.936, 22.339], [7.54, 0.126, 20.392], [10.589, 0.708, 15.434], [9.495, 8.782, 20.746], [0.707, 8.681, 24.355], [5.114, 5.215, 16.956], [7.091, 6.978, 18.484], [8.013, 6.401, 12.784], [4.614, 9.018, 12.607], [8.654, 8.064, 16.765], [0.299, -0.208, 19.264], [9.858, 4.122, 15.538], [8.941, 4.135, 18.143], [5.171, 9.536, 14.997], [3.152, 9.323, 15.936], [7.496, 10.179, 14.707], [5.651, 2.552, 10.41], [3.108, 6.462, 16.367], [0.453, 3.441, 19.531], [10.293, 8.639, 11.212], [1.582, 4.705, 13.338], [5.14, 0.992, 13.21], [2.877, -0.16, 18.332], [0.664, 5.68, 16.822], [7.125, 1.047, 17.01], [7.258, 4.362, 11.356], [3.98, 7.373, 18.499]]}, "notes_on_the_results": {"known_limit": "Where our DFT code holds a lanthanide's 4f shell in the core, it uses pslibrary's PAW files with an added f projector. That projector was set by agreement with VASP, so a repeat in VASP isn't wholly independent. "}, "run_times": ["melt and quench of 2 cells with the learned potential PET-MAD, 64 runs (164 atoms): 2,258 to 6,462 s each on 4 vCPUs (AMD EPYC, Intel Xeon).", "r²SCAN relaxation in our DFT code, 128 runs (164 atoms): 135 to 974 s each on 16 vCPUs (AMD EPYC, Intel Xeon).", "HSE06 single point in our DFT code, 4 runs (164 atoms): 419 to 680 s each on 16 vCPUs (AMD EPYC, Intel Xeon)."]}